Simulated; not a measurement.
{"formula": "AgScTiS4", "space_group": "Imma", "property": "dielectric response", "method": {"name": "r²SCAN perturbation theory, at 0 K", "program": "dft", "known_error": "In our tests against measurements, in r²SCAN, electronic permittivities were typically 5% off (81 crystals)."}, "notes": ["The remaining notes are on the crystal's structure and ground state.", "r²SCAN puts Cu's and Ag's filled d levels too high, so such a compound's gap is typically 0.6 to 1.1 eV too narrow, and can close."], "caution": "Some of these results are doubtful; see the notes after them.", "structure": {"cell": {"a": 7.278, "b": 7.552, "c": 10.517}, "sites": [["Ag", "4e", 0, 0.25, 0.6302], ["Sc", "4a", 0, 0, 0], ["Ti", "4c", 0.25, 0.25, 0.25], ["S", "8h", 0, 0.0295, 0.2458], ["S", "8i", 0.2368, 0.25, 0.0192]], "relaxed_in": "r²SCAN", "starting_structure": "a calculated one from the Alexandria database"}, "values": {"static_permittivity": null, "electronic_permittivity": null, "ionic_permittivity": null, "refractive_index": null, "principal_refractive_indices": null, "birefringence": null, "reflectance_below_the_gap": null, "electronic_polarisability_Å3_per_formula_unit": null, "static_permittivity_tensor": null, "electronic_permittivity_tensor": null, "born_charges_e": null, "infrared_active_frequencies_cm-1": null, "permittivity_that_each_adds": null, "other_optical_frequencies_cm-1": null, "highest_polar_longitudinal_frequency_cm-1": null}, "ground_state": {"method": "r²SCAN", "program": "dft", "energy_above_hull_meV_per_atom": 0, "magnetic_order": "none"}, "notes_on_the_results": {"notes": ["The numbers that follow are only as calculated, and are too unsure to count as results. In r²SCAN the gap is only 0.08 eV, under our limit of 0.1 eV, below which the response to a field may not be converged.", "Electronic permittivity ε∞, with the ions held: 15.69 along a, 11.77 along b and 12.79 along c, with a mean of 13.42. Well below the gap and above the vibrations, the mean gives a refractive index of 3.663, and the birefringence is 0.530. The least direct gap is only 0.08 eV in r²SCAN, whose gaps are usually too narrow, so the electronic permittivity and the figures that grow with it may be too large. In our tests r²SCAN's ε∞ was 7% above measurement in GaAs, but 29% in Cu₂O, whose band edge has d states.", "Born charges in e, as means over directions: Ag +1.00, Sc +3.82 (principal values +1.70, +2.98 and +6.77), Ti +6.60 (principal values +4.30, +6.30 and +9.19), S1 −3.07 (principal values −4.50, −2.89 and −1.83), S2 −2.63 (principal values −3.74, −2.32 and −1.83).", "The static permittivity is too unsure to count as a result. A vibration at Γ is imaginary, at 64i cm⁻¹, so in r²SCAN the crystal would distort, unless zero-point motion or heat holds it. The ions' response holds only at a minimum. Moving the atoms along the vibration at 64i cm⁻¹ would lower the space group to Ima2. From the electrons and the real vibrations alone, the static permittivity would be 30.3 along a, 23.5 along b and 38.3 along c, with a mean of 30.7. That leaves out a polar vibration that came out imaginary or at zero, so a real crystal's value may be far higher for a field along that vibration's dipole.", "Optical vibrations at Γ, without the longitudinal shift, run from 64i to 381 cm⁻¹, and number 39. The lowest optical vibration's kinetic energy is 80% Ti and 18% S, and the highest one's 63% S, 21% Sc and 17% Ti. With the field that a long polar wave brings, the highest frequency in any direction is 387 cm⁻¹, and that vibration's kinetic energy is 60% S, 25% Ti and 15% Sc.", "By site, the lowest vibration's kinetic energy is 80% Ti and 16% S1."]}, "run_times": {"this_property": ["r²SCAN DFPT Γ-point phonons, permittivity and Born charges with their ground state (14 atoms, 5×5×5 k-mesh, 10×10×10 k-mesh for the density and further k-points of its own for the field's response): 3.5 min on 16 vCPUs (AMD EPYC)."]}}